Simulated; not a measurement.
{"formula": "BaSrAs6", "space_group": "Cm", "property": "surface energy and work function", "of": {"face": "(1 0 0)", "terminations": ["2 As, with 2 As at 1.27 Å and Ba at 1.49 Å beneath it as cut", "2 As, with Sr at 0.22 Å beneath it as cut"]}, "method": {"name": "r²SCAN+rVV10 on a slab", "program": "dft", "known_error": "In our r²SCAN tests, work functions were 0.2 eV too low on average and up to 0.7 (37 faces of 16 crystals), and five elements' mean surface energies within 21% of measurement; compounds' are untested."}, "notes": ["The surface stress is rough: in our test on one face of a metal, it went from 0.8 to 1.9 N/m with the mesh and the thickness.", "The cut breaks 6.5 Ba–As (3.30 to 3.40 Å), 4.3 As–As (2.47 Å) and 4.3 Sr–As (3.33 Å) bonds per nm², for the two new faces together.", "The slab's two sides differ, so its energy and stress are their means, and any pair of numbers is in the order of the terminations.", "The slab is bare and stoichiometric. A learned potential (PET-OMat) chose its cut and starting positions, from which r²SCAN+rVV10 relaxed it, with its middle held. A reconstruction may have been missed, and no other thickness was tried."], "caution": "Some of these results are doubtful; see the notes after them.", "values": {"mean_surface_energy_J_per_m2": 0.57, "work_function_eV": [4.07, 3.58], "mean_tensile_surface_stress_averaged_over_directions_N_per_m": 0.6, "outer_atoms_move_out_from_slab_middle_A": [{"As": {"least": -1.08, "greatest": 0.06}}, {"As": 0.03}]}, "structure": {"cell": {"a": 9.909, "b": 7.727, "c": 5.959, "beta": 112.95}, "sites": [["Ba", "2a", 0, 0, 0], ["Sr", "2a", 0.3268, 0, 0.6703], ["As", "2a", 0.664, 0, 0.1252], ["As", "2a", 0.6623, 0, 0.5406], ["As", "4b", 0.0244, 0.2366, 0.5279], ["As", "4b", 0.3027, 0.2302, 0.152]], "relaxed_in": "r²SCAN+rVV10", "starting_structure": "a calculated one from the Open Quantum Materials Database", "slab": {"atoms": 48, "thickness_A": 13.7, "surface_cell": {"a": 7.73, "b": 11.92, "gamma": 90.0}}}, "ground_state": {"method": "r²SCAN+rVV10", "program": "dft", "energy_above_hull_meV_per_atom": 8, "magnetic_order": "none"}, "notes_on_the_results": {"notes": ["Relaxing forms new As–As bonds of 2.33 Å in place of severed ones, and doubles the face's cell.", "It moves As atoms by up to 2.3 Å, so the values are of a face that has rearranged, and may no longer end as it was cut.", "Another cut of this face gives 0.68 J/m², as the mean of its two sides."]}, "run_times": {"this_property": ["The learned potential PET-OMat, first guess at the structure, which DFT may not use (8 atoms): 11 s on 4 vCPUs (Intel Xeon).", "The learned potential PET-OMat, screening and relaxations of candidate slabs, 3 runs (at most 112 atoms): from 58 s (1 face) to 2.3 min (12 faces) on 16 vCPUs, summing to 4.5 min.", "r²SCAN+rVV10 relaxation in a fixed cell, 6 runs (cell with vacuum): from 77 s (24 atoms, 35 k-points, 8 steps) to 5.3 min (48 atoms, 24 k-points, 7 steps) on 16 vCPUs (Intel Xeon), summing to 21 min.", "r²SCAN+rVV10 single point, 11 runs: from 34 s (8 atoms, 972 k-points) to 6.0 min (48 atoms, 35 k-points, cell with vacuum) on 16 vCPUs (Intel Xeon), summing to 27 min.", "r²SCAN+rVV10 single point with band energies (24 atoms, 90 k-points, bands at 29 k-points, cell with vacuum): 2.7 min on 16 vCPUs (Intel Xeon).", "Together these used 15 vCPU-hours.", "These runs were for 6 cuts of its faces together."]}}